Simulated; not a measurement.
{"formula": "C13H14AgClN2O4S2", "space_group": "P-1", "property": "effective masses", "method": {"name": "r²SCAN+rVV10 without spin–orbit coupling or phonons, as the bare bands' conductivity masses, averaged over each edge's carriers at 300 K", "program": "The DFT code and BoltzTraP2 26.3.1"}, "notes": ["A carrier's mass is the harmonic mean over directions.", "The distance to the next band is the least at one k-point, among the states within 0.1 eV of the edge.", "A density-of-states mass gives the effective density of states at 300 K, and can lie under the conductivity mass where a band isn't parabolic.", "Values are capped at 50 mₑ. A heavier mass is only rough, and the interpolation's noise can make it far too light.", "Coordinates of k are in the reciprocal axes of the conventional cell.", "The remaining notes are on the crystal's structure and ground state.", "r²SCAN+rVV10 puts Cu's and Ag's filled d levels too high, so such a compound's gap is typically 0.6 to 1.1 eV too narrow, and can close."], "caution": "Some of these results are doubtful; see the notes after them.", "structure": {"cell": {"a": 7.891, "b": 8.924, "c": 11.272, "alpha": 78.46, "beta": 85.66, "gamma": 83.55}, "sites": [["Ag", "2i", 0.1012, 0.4062, 0.1793], ["C", "2i", 0.1151, 0.6666, 0.5799], ["C", "2i", 0.1258, 0.405, 0.6573], ["C", "2i", 0.1474, 0.9645, 0.8565], ["C", "2i", 0.1698, 0.0908, 0.7457], ["C", "2i", 0.2345, 0.6448, 0.487], ["C", "2i", 0.2419, 0.3729, 0.5638], ["C", "2i", 0.244, 0.8146, 0.8324], ["C", "2i", 0.2962, 0.4948, 0.4786], ["C", "2i", 0.3044, 0.4979, 0.9339], ["C", "2i", 0.3621, 0.2405, 0.0178], ["C", "2i", 0.4181, 0.4849, 0.8345], ["C", "2i", 0.4955, 0.6577, 0.1705], ["C", "2i", 0.4743, 0.2172, 0.9214], ["O", "2i", 0.1417, 0.1104, 0.28], ["O", "2i", 0.2554, 0.0181, 0.4729], ["O", "2i", 0.3841, 0.2128, 0.3312], ["O", "2i", 0.4068, 0.9579, 0.2956], ["N", "2i", 0.0617, 0.5499, 0.6642], ["N", "2i", 0.2803, 0.3785, 0.0255], ["H", "2i", 0.0116, 0.9498, 0.8756], ["H", "2i", 0.0579, 0.7806, 0.5879], ["H", "2i", 0.1227, 0.06, 0.6662], ["H", "2i", 0.1953, 0.9951, 0.9362], ["H", "2i", 0.2142, 0.7925, 0.7449], ["H", "2i", 0.2755, 0.7434, 0.4234], ["H", "2i", 0.2872, 0.2562, 0.5561], ["H", "2i", 0.3042, 0.1102, 0.7284], ["H", "2i", 0.3352, 0.1479, 0.0929], ["H", "2i", 0.3818, 0.8173, 0.8329], ["H", "2i", 0.3863, 0.4703, 0.406], ["H", "2i", 0.4054, 0.6734, 0.2455], ["H", "2i", 0.4378, 0.5842, 0.764], ["H", "2i", 0.4618, 0.8956, 0.0825], ["S", "2i", 0.0491, 0.2662, 0.7746], ["S", "2i", 0.1746, 0.6639, 0.9531], ["Cl", "2i", 0.2982, 0.0742, 0.3464]], "relaxed_in": "r²SCAN+rVV10", "starting_structure": "a measured one from the Crystallography Open Database"}, "values": {"electron_mass_mₑ": 3.5, "electron_masses_by_direction_mₑ": {"at 13° from [10−1]": 1.7, "at 8° from [101]": 4.5, "at 3° from the normal to the ac plane": 15}, "electron_density_of_states_mass_mₑ": 5.3, "effective_density_of_conduction_states_at_300_K_per_cm3": 3e+20, "conduction_bottom_at": "near k = (0.17, 0.46, 0.37)", "distance_to_the_next_conduction_band_eV": 0.0, "hole_mass_mₑ": 10, "hole_masses_by_direction_mₑ": {"at 11° from a": 4.7, "at 15° from the normal to the ab plane": 15, "normal to the ac plane": "over 50"}, "hole_density_of_states_mass_mₑ": 6.3, "effective_density_of_valence_states_at_300_K_per_cm3": 3.9e+20, "valence_top_at": "Γ", "distance_to_the_next_valence_band_eV": 0.05}, "ground_state": {"method": "r²SCAN+rVV10", "program": "dft", "energy_above_hull_meV_per_atom": 455, "magnetic_order": "none"}, "notes_on_the_results": {"notes": ["Holes, whose edge lies at Γ: 4.66 mₑ at 11° from a, 14.8 at 15° from the normal to the ab plane and 87 normal to the ac plane, with a harmonic mean of 10.2. Their density-of-states mass, with all bands and valleys, is 6.26 mₑ. At the edge's own wavevector, the next band lies 0.20 eV lower. Among the states within 0.1 eV of the edge, that vertical distance falls to about 0.05 eV.", "The remaining notes are on the crystal's structure and ground state.", "Its volume ends 6% smaller than in the measured structure from which it began. The calculation leaves out thermal and zero-point expansion."], "on_the_method": {"known_error": "We have no test on bands as narrow as its electrons' and holes', whose masses depend strongly on the functional, and whose real carriers often hop as small polarons."}}, "run_times": {"this_property": ["r²SCAN+rVV10 single point with band energies, 7 runs (74 atoms, 18 k-points): from 12 s (bands at 1 k-point) to 2.4 min (bands at 320 k-points) on 16 vCPUs (AMD EPYC), summing to 7.9 min.", "BoltzTraP2, band interpolation and Boltzmann transport (74 atoms, 7 bands, 596 irreducible k-points): 19 s on 4 vCPUs (Intel Xeon).", "Together these used 2.1 vCPU-hours."]}}